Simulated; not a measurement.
{"property": "segregation of a dopant, solute or vacancy to a planar fault", "host": "Pt", "host_structure": "fcc", "fault": "coherent twin boundary on (1 1 1)", "guest": "Ca on a site of Pt", "series": ["Guests on sites of Pt at the coherent twin boundary on (1 1 1) in fcc Pt"], "definition": "A segregation energy is that of the cell with the guest at a site, less that with it at the reference, 9.1 Å from the fault's middle. A negative one means that the fault binds the guest.", "method": "r²SCAN, with plane waves and PAW, in a fixed periodic cell of 192 sites, in which the faults lie 18 Å apart and the guest 9.7 Å from its images. The learned potential PET-MAD, which knows no charge, relaxed 15 starts, with the guest or its neighbours pushed off each site. r²SCAN relaxed every atom, from each ideal site, keeping each start's symmetry. The plane waves faded out smoothly about a cutoff of 570 eV, with Gaussian smearing of 0.2 eV, and energies are taken to zero width. It was relaxed on 4×4×1 k-points, and its energy is on 7×7×2. The DFT code's search for lower electronic states ran on each final structure, on the coarser mesh, and included magnetic ones. PBEsol and RPBE repeated the main sites as single points on r²SCAN's structures, at 330 and 330 eV. The structures were scaled by 0.994 for PBEsol and 1.013 for RPBE, which brings the pure host to that functional's own volume. There is no spin–orbit coupling, and no vibration or temperature. Neighbours are listed out to 3.40 Å, or to 1.22 times the nearest one's distance if that is more.", "known_errors": "No segregation energy has been checked directly. The changes that they imply in an intrinsic fault's energy missed their check against four measured alloys of Cu and Ag, with 5 to 10% of solute: all fell, as measured, but the median error was 75% (8 mJ/m²), and the three of Cu fell too far. Wider or longer cells, or denser k-meshes, moved the energies of ten substitutional solutes in nonmagnetic elemental metals by 0.005 eV (5%) on average, and at most by 0.02. Larger cells weren't tried in compounds. A search with three times the starts and no symmetry changed one of 13 cases drawn at random, none of them an interstitial, by over 0.01 eV. That was Ni in TiN, by 0.06, which can leave its site in several directions. A metal's expansion is an estimate, corrected by the finer mesh's stress and a guessed stiffness, and can differ by 0.05 Å from its relaxed structure's.", "segregation_energy_on_the_site_nearest_the_fault's_middle_eV": {"r2SCAN": -0.064, "PBEsol": -0.063, "RPBE": -0.07}, "agreement": "The methods agree on the sign. They span 0.007, or 11% of their mean size.", "lowest_site_near_the_fault": {"height_ang": -2.3, "segregation_energy_eV": {"r2SCAN": -0.153, "PBEsol": -0.139, "RPBE": -0.138}}, "sites": [{"height_ang": 0.0, "segregation_energy_eV": {"r2SCAN": -0.064, "PBEsol": -0.063, "RPBE": -0.07}, "r2SCAN": {"without_the_guest": {"stacking": "hexagonal", "neighbours_ang": "6 Pt at 2.787, 6 Pt at 2.808", "bader_charge_e": -0.01}, "neighbours_ang": "6 Pt at 2.822, 6 Pt at 2.834", "move_off_the_site_ang": 0.0, "bader_charge_e": 1.3, "segregation_on_the_coarser_mesh_eV": -0.075}}, {"height_ang": -2.3, "segregation_energy_eV": {"r2SCAN": -0.153, "PBEsol": -0.139, "RPBE": -0.138}, "r2SCAN": {"without_the_guest": {"stacking": "cubic", "neighbours_ang": "9 Pt at 2.786, 3 Pt at 2.808", "bader_charge_e": 0.0}, "neighbours_ang": "6 Pt at 2.810, 3 Pt at 2.826, 3 Pt at 2.853", "move_off_the_site_ang": 0.07, "bader_charge_e": 1.3, "segregation_on_the_coarser_mesh_eV": -0.153}}, {"height_ang": -4.57, "segregation_energy_eV": {"r2SCAN": -0.027}, "r2SCAN": {"without_the_guest": {"stacking": "cubic", "neighbours_ang": "12 Pt at 2.786", "bader_charge_e": 0.0}, "neighbours_ang": "6 Pt at 2.807, 3 Pt at 2.815, 3 Pt at 2.821", "move_off_the_site_ang": 0.0, "bader_charge_e": 1.29, "segregation_on_the_coarser_mesh_eV": -0.038}}, {"height_ang": -6.85, "segregation_energy_eV": {"r2SCAN": 0.003}, "r2SCAN": {"without_the_guest": {"stacking": "cubic", "neighbours_ang": "12 Pt at 2.787", "bader_charge_e": 0.0}, "neighbours_ang": "6 Pt at 2.808, 6 Pt at 2.820", "move_off_the_site_ang": 0.0, "bader_charge_e": 1.29, "segregation_on_the_coarser_mesh_eV": 0.0}}, {"height_ang": -9.12, "role": "the reference", "stands_at_eV": 0.0, "r2SCAN": {"without_the_guest": {"stacking": "cubic", "neighbours_ang": "12 Pt at 2.787", "bader_charge_e": 0.0}, "neighbours_ang": "6 Pt at 2.808, 6 Pt at 2.821", "move_off_the_site_ang": 0.0, "bader_charge_e": 1.29}}], "change_in_the_fault's_energy_for_each_percent_of_those_sites_mJ_per_m2": {"about": "It's an estimate for dilute guests spread at random, with no segregation. One part sums the energies on the 5 atomic planes of Pt nearest the fault, and is uncertain by about 0.6, from the reference alone. The other is from the fault's own stress, as each per cent changes the lattice by +0.115%, taken as alike along all axes.", "r2SCAN": -7.8, "its_parts": {"from_the_sites": -10.1, "from_the_lattice": 2.3}}, "relaxation_volume_at_the_reference_from_the_cell's_pressure_r2SCAN_ang3": 5.3, "clean_fault_r2SCAN": {"energy_mJ_per_m2": 163, "expansion_along_the_normal_ang": 0.04, "volume_for_each_site_ang3": 15.34}, "perfect_crystal_r2SCAN": {"space_group": "Fm-3m (225)", "unstrained_cell_to_which_the_indices_refer": {"a_ang": 3.942, "b_ang": 3.942, "c_ang": 3.942, "alpha": 90.0, "beta": 90.0, "gamma": 90.0}, "bulk_modulus_at_fixed_shape_and_sites_GPa": 271}, "structures_r2SCAN": {"about": "The atoms are those nearest the guest, in Å from it, with z along the fault's normal.", "cell_ang": [[8.361, -4.827, 0.0], [0.0, 9.655, 0.0], [0.0, 0.0, 36.49]], "at_a_height_of_0.0_ang": ["Ca 0.000 0.000 0.000", "Pt 1.427 2.435 0.000", "Pt 2.822 0.018 0.000", "Pt -1.395 -2.453 0.000", "Pt 1.395 -2.453 0.000", "Pt -2.822 0.018 0.000", "Pt -1.427 2.435 0.000", "Pt -1.406 0.812 -2.323", "Pt -1.406 0.812 2.323", "Pt 0.000 -1.624 -2.323", "Pt 0.000 -1.624 2.323", "Pt 1.406 0.812 -2.323", "Pt 1.406 0.812 2.323", "Pt -2.772 -1.600 -2.295", "Pt -2.772 -1.600 2.295", "Pt 2.772 -1.600 -2.295", "Pt 2.772 -1.600 2.295", "Pt 0.000 3.201 -2.295", "Pt 0.000 3.201 2.295", "Pt -4.164 -2.404 0.000", "Pt 0.000 4.808 0.000", "Pt 4.164 -2.404 0.000", "Pt -2.793 3.218 -2.311", "Pt -2.793 3.218 2.311", "Pt 1.390 -4.028 -2.311", "Pt 1.390 -4.028 2.311", "Pt -1.391 -0.803 -4.581", "Pt -1.391 -0.803 4.581", "Pt 0.000 1.607 -4.581", "Pt 0.000 1.607 4.581"], "at_the_reference": ["Ca 0.000 0.000 0.000", "Pt 1.404 2.432 0.000", "Pt 2.808 0.000 0.000", "Pt -1.404 -2.432 0.000", "Pt 1.404 -2.432 0.000", "Pt -2.808 0.000 0.000", "Pt -1.404 2.432 0.000", "Pt 1.408 0.813 -2.306", "Pt -1.408 -0.813 2.306", "Pt 1.408 -0.813 2.306", "Pt 0.000 -1.626 -2.306", "Pt 0.000 1.626 2.306", "Pt -1.408 0.813 -2.306", "Pt 2.778 1.604 2.274", "Pt -2.778 -1.604 -2.274", "Pt 0.000 -3.208 2.274", "Pt 2.778 -1.604 -2.274", "Pt -2.778 1.604 2.274", "Pt 0.000 3.208 -2.274", "Pt 0.000 -4.827 0.000", "Pt 4.181 -2.414 0.000", "Pt 2.790 -3.218 2.284", "Pt 1.392 -4.025 -2.284", "Pt -1.392 4.025 2.284", "Pt -2.790 3.218 -2.284", "Pt 1.392 0.804 4.562", "Pt -1.392 -0.804 -4.562", "Pt 0.000 -1.607 4.562", "Pt 1.392 -0.804 -4.562", "Pt -1.392 0.804 4.562"]}, "run_times": ["r²SCAN relaxation of the perfect crystal, in the DFT code (1 atoms): 16 s on 8 vCPUs (AMD EPYC).", "r²SCAN relaxation of a fault, with single points of it and of the perfect crystal, in the DFT code, in which at least one calculation stopped for want of memory (16 atoms): 1,510 s on 16 vCPUs (Intel Xeon).", "a search of a guest's sites and forms on the learned potential PET-MAD (192 atoms): 69 s on 16 vCPUs (Intel Xeon).", "r²SCAN runs of the wide cell without a guest, in the DFT code (192 atoms): 185 s on 16 vCPUs (AMD EPYC 9755).", "r²SCAN runs of the wide cell without a guest, in the DFT code (192 atoms): 38 s on one H100.", "r²SCAN relaxation and single point of a guest at one site, in the DFT code, 5 runs (192 atoms): 108 to 171 s each on one H100.", "PBEsol search for the perfect crystal's volume, in the DFT code (1 atoms): 5 s on 8 vCPUs (AMD EPYC).", "PBEsol single points on r²SCAN's structures, in the DFT code, 3 runs (192 atoms): 833 to 3,183 s each on 16 vCPUs (Intel Xeon).", "RPBE search for the perfect crystal's volume, in the DFT code (1 atoms): 5 s on 8 vCPUs (AMD EPYC).", "RPBE single points on r²SCAN's structures, in the DFT code, 3 runs (192 atoms): 1,424 to 4,397 s each on 16 vCPUs (Intel Xeon)."]}